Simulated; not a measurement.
{"formula": "Y3SbSe6", "space_group": "Cmc2_1", "property": "phonon spectrum", "method": {"name": "harmonic phonons by finite displacements in r²SCAN+rVV10", "program": "Our DFT code for the forces and phonopy 4.13 for the interpolation, with our own scripts for the force constants and sums", "known_error": "In our tests of r²SCAN, 11 of 136 crystals with a measured structure had an imaginary mode, and in 7 crystals whose lowest mode was at 20i to 73i cm⁻¹, VASP's lay within 9 cm⁻¹ of it."}, "notes": ["The force constants are from frozen waves at 6 distinct wavevectors, on a superlattice that is at least 14 Å across.", "The LO–TO splitting is from Born charges and ε∞ found by perturbation theory in our DFT code with r²SCAN.", "The optical frequencies at Γ are without the shift of the longitudinal modes.", "The zone's boundary is listed only where a wave doubles the cell.", "The dispersion's lines are in the reciprocal axes of the conventional cell, and run from Γ up to the wave that doubles the primitive cell. A point with * is interpolated, which is least sure for the lowest branches, and can make a real mode imaginary. At ζ = 0 the longitudinal modes have their shift for that direction.", "A negative frequency is an imaginary one.", "Wavevectors q are in the reciprocal axes of the conventional cell. After ≡ comes the shortest equivalent one.", "The values leave out spin–orbit coupling.", "The remaining notes are on the crystal's structure and ground state.", "Without spin–orbit coupling, a narrow gap in r²SCAN+rVV10 of a compound of Sb, Te, Hg or Tl can be too wide as well as too narrow."], "caution": "Some of these results are doubtful; see the notes after them.", "values": {"has_imaginary_modes": true, "most_imaginary_frequency_cm-1": -33, "most_imaginary_at": "q = (1, 0, 0) ≡ (0, 1, 0)", "highest_frequency_cm-1": 233, "optical_frequencies_at_gamma_cm-1": [-31, 40, 66, 67, 68, 69, 71, 74, 76, 80, 82, 82, 84, 86, 94, 95, 106, 109, 110, 115, 115, 116, 116, 120, 128, 130, 131, 137, 138, 140, 142, 144, 145, 147, 154, 154, 160, 161, 166, 167, 169, 172, 175, 177, 177, 180, 183, 187, 189, 192, 195, 200, 201, 203, 205, 205, 214], "highest_longitudinal_frequency_at_gamma_cm-1": 233, "frequencies_at_zone_boundary_cm-1": {"q = (1, 0, 0) ≡ (0, 1, 0)": [-33, 23, 45, 46, 48, 53, 56, 57, 65, 65, 77, 80, 89, 90, 92, 94, 99, 101, 103, 106, 108, 113, 114, 114, 114, 120, 121, 122, 125, 130, 131, 131, 137, 140, 143, 146, 149, 151, 154, 159, 160, 162, 164, 166, 173, 176, 176, 177, 182, 183, 184, 187, 190, 194, 194, 200, 212, 216, 227, 233], "q = (1, 0, 1/2)": [8, 8, 55, 55, 64, 64, 70, 70, 71, 71, 77, 77, 80, 80, 84, 84, 97, 97, 97, 97, 109, 109, 111, 111, 118, 118, 125, 125, 128, 128, 140, 140, 141, 141, 150, 150, 151, 151, 160, 160, 164, 164, 165, 165, 174, 174, 174, 174, 181, 181, 182, 182, 192, 192, 201, 201, 210, 210, 216, 216], "q = (0, 0, 1/2)": [13, 13, 43, 43, 45, 45, 60, 60, 69, 69, 71, 71, 83, 83, 90, 90, 97, 97, 104, 104, 106, 106, 119, 119, 119, 119, 126, 126, 130, 130, 140, 140, 146, 146, 152, 152, 154, 154, 158, 158, 163, 163, 163, 163, 172, 172, 173, 173, 179, 179, 188, 188, 194, 194, 197, 197, 202, 202, 226, 226], "q = (1/2, 1/2, 0)": [19, 23, 39, 40, 45, 48, 66, 66, 71, 74, 77, 79, 82, 83, 86, 89, 90, 93, 96, 105, 109, 110, 112, 113, 114, 116, 119, 124, 129, 133, 134, 137, 139, 142, 145, 147, 149, 152, 153, 158, 162, 164, 172, 173, 174, 175, 179, 180, 182, 184, 186, 188, 191, 193, 197, 202, 204, 206, 222, 230], "q = (1/2, 1/2, 1/2)": [21, 21, 54, 54, 56, 56, 62, 62, 71, 71, 76, 76, 81, 81, 91, 91, 96, 96, 100, 100, 110, 110, 116, 116, 117, 117, 124, 124, 130, 130, 140, 140, 142, 142, 147, 147, 153, 153, 157, 157, 162, 162, 167, 167, 173, 173, 175, 175, 180, 180, 188, 188, 194, 194, 200, 200, 205, 205, 216, 216]}, "dispersion_cm-1": {"(ζ, 0, 0)": {"ζ = 0": [-31, 0, 0, 0, 41, 66, 67, 68, 69, 71, 74, 75, 81, 82, 82, 84, 86, 94, 95, 106, 110, 110, 115, 115, 116, 116, 120, 129, 130, 131, 137, 138, 140, 142, 144, 147, 153, 154, 154, 160, 161, 166, 167, 169, 172, 177, 177, 180, 181, 187, 189, 192, 195, 201, 201, 201, 203, 205, 214, 233], "ζ = 1/2*": [19, 20, 27, 32, 55, 58, 64, 67, 68, 71, 75, 77, 79, 83, 87, 89, 89, 94, 104, 107, 109, 112, 112, 113, 114, 117, 118, 125, 129, 130, 132, 135, 136, 142, 146, 147, 150, 151, 154, 157, 164, 166, 169, 172, 172, 177, 178, 180, 184, 185, 185, 188, 192, 193, 195, 202, 206, 207, 222, 232], "ζ = 1": [-33, 23, 45, 46, 48, 53, 56, 57, 65, 65, 77, 80, 89, 90, 92, 94, 99, 101, 103, 106, 108, 113, 114, 114, 114, 120, 121, 122, 125, 130, 131, 131, 137, 140, 143, 146, 149, 151, 154, 159, 160, 162, 164, 166, 173, 176, 176, 177, 182, 183, 184, 187, 190, 194, 194, 200, 212, 216, 227, 233]}, "(0, ζ, 0)": {"ζ = 0": [-31, 0, 0, 0, 40, 66, 67, 68, 69, 71, 75, 76, 81, 82, 83, 84, 86, 95, 96, 106, 109, 110, 115, 116, 116, 120, 122, 128, 130, 131, 138, 139, 140, 142, 144, 145, 147, 154, 156, 160, 161, 167, 169, 170, 175, 176, 177, 177, 183, 183, 187, 190, 192, 200, 201, 203, 204, 205, 214, 233], "ζ = 1/2*": [-32, 18, 24, 41, 49, 59, 59, 62, 64, 68, 74, 81, 82, 82, 87, 89, 96, 101, 101, 104, 107, 113, 114, 116, 116, 119, 122, 124, 127, 130, 134, 136, 140, 140, 143, 147, 150, 152, 155, 157, 160, 166, 166, 170, 173, 175, 177, 177, 182, 185, 186, 187, 192, 195, 196, 201, 209, 212, 221, 233], "ζ = 1": [-33, 23, 45, 46, 48, 53, 56, 57, 65, 65, 77, 80, 89, 90, 92, 94, 99, 101, 103, 106, 108, 113, 114, 114, 114, 120, 121, 122, 125, 130, 131, 131, 137, 140, 143, 146, 149, 151, 154, 159, 160, 162, 164, 166, 173, 176, 176, 177, 182, 183, 184, 187, 190, 194, 194, 200, 212, 216, 227, 233]}, "(0, 0, ζ)": {"ζ = 0": [-31, 0, 0, 0, 40, 66, 67, 68, 69, 71, 74, 75, 81, 82, 82, 86, 86, 94, 95, 106, 109, 111, 115, 116, 116, 120, 122, 128, 130, 136, 137, 138, 140, 144, 145, 147, 148, 154, 157, 160, 161, 166, 167, 169, 172, 175, 177, 180, 183, 187, 189, 191, 195, 201, 201, 202, 205, 205, 210, 232], "ζ = 1/4*": [-24, 21, 24, 35, 48, 60, 62, 64, 67, 70, 73, 77, 81, 82, 86, 88, 91, 95, 102, 104, 104, 106, 115, 116, 118, 119, 128, 129, 130, 133, 133, 136, 143, 144, 147, 151, 152, 158, 158, 161, 161, 162, 166, 170, 172, 174, 175, 176, 181, 183, 184, 191, 193, 199, 199, 200, 201, 206, 216, 231], "ζ = 1/2": [13, 13, 43, 43, 45, 45, 60, 60, 69, 69, 71, 71, 83, 83, 90, 90, 97, 97, 104, 104, 106, 106, 119, 119, 119, 119, 126, 126, 130, 130, 140, 140, 146, 146, 152, 152, 154, 154, 158, 158, 163, 163, 163, 163, 172, 172, 173, 173, 179, 179, 188, 188, 194, 194, 197, 197, 202, 202, 226, 226]}}, "density_of_states": {"bin_width_cm-1": 20, "percent_of_modes": [1, 3, 5, 11, 10, 13, 11, 13, 14, 11, 6, 2], "percent_imaginary": 0.9}, "mean_frequency_cm-1": null, "zero_point_energy_meV_per_atom": null, "vibrational_entropy_J_per_K_mol_atoms": null, "isochoric_heat_capacity_J_per_K_mol_atoms": null}, "structure": {"cell": {"a": 11.007, "b": 13.876, "c": 7.023}, "sites": [["Y", "4a", 0, 0.0931, 0], ["Y", "8b", 0.1834, 0.3999, 0.1039], ["Sb", "4a", 0, 0.3205, 0.6194], ["Se", "4a", 0, 0.2662, 0.2422], ["Se", "4a", 0, 0.4914, 0.8708], ["Se", "8b", 0.1664, 0.0343, 0.2967], ["Se", "8b", 0.1693, 0.2323, 0.8218]], "relaxed_in": "r²SCAN+rVV10", "starting_structure": "a calculated one from the Alexandria database"}, "ground_state": {"method": "r²SCAN+rVV10", "program": "our DFT code", "energy_above_hull_meV_per_atom": 71, "magnetic_order": "none"}, "notes_on_the_results": {"notes": ["There are imaginary modes at 2 of the 6 wavevectors that were calculated. The lowest calculated mode is 33i cm⁻¹ at the zone-boundary point q = (1, 0, 0) ≡ (0, 1, 0). It has 57% of its kinetic energy on Se and 41% on Sb. So the crystal would distort at 0 K, unless zero-point motion prevents it. Heat can make such a structure stable, which harmonic phonons can't show.", "The sums over the modes don't count as values, since they need every mode to be real. With every imaginary mode, which is 0.9% of all, taken as a real one of the same size, the sums over the zone give a mean frequency of 130 cm⁻¹, a zero-point energy of 24.1 meV per atom, and at 298 K an entropy of 39.9 and a heat capacity of 24.0 J/(K·mol of atoms)."]}, "run_times": {"this_property": ["Our DFT code, r²SCAN+rVV10 single point, 146 runs: from 16 s (20 atoms, 64 k-points) to 4.4 min (40 atoms, 32 k-points) on 16 vCPUs, summing to 2.9 h.", "Our DFT code, r²SCAN DFPT permittivity and Born charges with their ground state (20 atoms, 48 k-points, further k-points of its own for the field's response): 2.4 min on 16 vCPUs (Intel Xeon).", "phonopy, phonon spectrum and thermal properties from given force constants (20 atoms): 3 s on 4 vCPUs (AMD EPYC).", "phonopy, phonon density of states from given force constants (20 atoms): 2 s on 4 vCPUs (AMD EPYC).", "phonopy, phonon dispersion from given force constants (20 atoms): 2 s on 4 vCPUs (AMD EPYC).", "Together these used 47 vCPU-hours."]}}